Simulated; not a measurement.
{"formula": "CsSrRhO3", "space_group": "C2/m", "property": "Bader charges", "method": {"name": "r²SCAN, with Bader's analysis of the density", "program": "our DFT code", "known_error": "In our tests on over 100 crystals, our DFT code's and VASP's mean charges of an element differed by 0.01 e in the median, and by about 0.3 e at most, in perchlorates, where our DFT code's match a calculation with all the electrons."}, "notes": ["Sites are numbered by element in the order of the structure's list, and are given only where an element's atoms differ by 0.05 e or more.", "A Bader charge is not an oxidation state: in a salt it's usually smaller, and in an alloy it also counts how the atoms share the space.", "Our own script averages the atoms' charges, and gives any maximum of the density on a bond between two like atoms of a non-metal or metalloid to those atoms.", "Electrons between the atoms, as in an electride, count as an atom's unless the density has a maximum there.", "The remaining notes are on the crystal's structure and ground state.", "Without a U, r²SCAN can turn an insulating oxide or halide with moments into a metal.", "r²SCAN can give a metal moments that are too large, or that the real one lacks, and can choose the wrong order."], "caution": "The crystal's structure or ground state is in some doubt; see the notes after the results.", "structure": {"cell": {"a": 13.633, "b": 3.962, "c": 8.323, "beta": 105.27}, "sites": [["Cs", "4i", 0.1428, 0, 0.0647], ["Sr", "4i", 0.152, 0, 0.573], ["Rh", "4i", 0.4928, 0, 0.7023], ["O", "4i", 0.0067, 0, 0.3053], ["O", "4i", 0.345, 0, 0.6266], ["O", "4i", 0.3619, 0, 0.2368]], "relaxed_in": "r²SCAN", "starting_structure": "a calculated one from the Alexandria database"}, "values": {"mean_charges_e": {"Cs": 0.81, "Sr": 1.59, "Rh": 1.08, "O": -1.16}, "charges_of_unlike_sites_e": {"O1": -1.11, "O2": -1.22, "O3": -1.16}, "mean_basin_volumes_Å3": {"Cs": 32.1, "Sr": 16.6, "Rh": 16.8, "O": 14.3}}, "ground_state": {"method": "r²SCAN", "program": "our DFT code", "energy_above_hull_meV_per_atom": 43, "magnetic_order": "antiferromagnetic"}, "notes_on_the_results": {"notes": ["The remaining notes are on the crystal's structure and ground state.", "The ground state leaves out spin–orbit coupling, which is strong on Rh, and can change or remove the moments, and with them the order and any gap."]}, "run_times": {"this_property": ["Our DFT code, r²SCAN single point with Bader charges (24 atoms, 240 k-points, spin-polarised): 1.8 min on 16 vCPUs (Intel Xeon)."]}}